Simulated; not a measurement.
{"series": "Exchange of hydroxide, oxide or water for H₃PO₄, to give M(VI) with 2 × phosphate, at a net charge of 0", "what_changes": "the element M", "about": "These values are gathered from the members' own records, and the series may have further members that aren't given here. A pair of members is compared in the methods that have both. The methods disagree on it if two put it in opposite orders, each by more than any stated margin, and it's otherwise too close to tell if one is within that margin. Signs are counted likewise. A percentage is null where the mean size is within the margin. Agreement between methods doesn't show that they're right.", "quantities": [{"quantity": "log₁₀ K of exchange, with 12 outer waters", "methods_and_checks": ["Single points in def2-TZVPD and SMD water, with any CCSD(T) in a local approximation (DLPNO) and near its basis limit, on B3LYP-D4's structures and vibrations of the lowest forms that a learned potential proposed, at 25 °C. Any CCSD(T) has ωB97M-V's outer waters. All methods share their arrangements, which scatter by about 6 kJ/mol a solute, so small differences between members may be chance. We found too few measured constants of this sort to check it. As a rough guide, this is the check of our binding constants. Against 553 binding constants that were measured, or follow from measured constants, ωB97M-V's values with 12 outer waters were 2.5 powers of ten off on average (50% of their mean size), with a mean error of +1.8."], "members": [{"member": "Mo", "note": "[MoO₂(H₂PO₄)(OH)(H₂O)₂] + H₃PO₄ ⇌ [MoO₂(H₂PO₄)₂(H₂O)₂] + H₂O.", "ωB97M-V": -0.7, "PBE0-D3(BJ)": -1.8, "r²SCAN-D4": -3.2}, {"member": "W", "note": "[WO₂(H₂PO₄)(OH)(H₂O)₂] + H₃PO₄ ⇌ [WO(H₂PO₄)₂(OH)₂(H₂O)] + H₂O.", "ωB97M-V": 1.0, "PBE0-D3(BJ)": 1.3, "r²SCAN-D4": 0.2}], "agreement": {"margin": 0.5, "all methods": {"on_each_member's_sign": {"agree": 1, "disagree": 0, "too_close_to_tell": 1}, "on_each_pair's_order": {"agree": 1, "disagree": 0}}, "PBE0-D3(BJ) against ωB97M-V": {"on_each_member's_sign": {"agree": 2, "disagree": 0}, "on_each_pair's_order": {"agree": 1, "disagree": 0}, "mean_difference": -0.4, "mean_absolute_difference_as_percent_of_the_mean_size": 82.4, "mean_absolute_difference_in_changes_between_members_as_percent_of_their_mean_size": 82.4}, "r²SCAN-D4 against ωB97M-V": {"on_each_member's_sign": {"agree": 1, "disagree": 0, "too_close_to_tell": 1}, "on_each_pair's_order": {"agree": 1, "disagree": 0}, "mean_difference": -1.65, "mean_absolute_difference_as_percent_of_the_mean_size": 194.1, "mean_absolute_difference_in_changes_between_members_as_percent_of_their_mean_size": 100.0}}}, {"quantity": "log₁₀ K of exchange, with no outer waters", "methods_and_checks": ["Single points in def2-TZVPD and SMD water, with any CCSD(T) in a local approximation (DLPNO) and near its basis limit, on B3LYP-D4's structures and vibrations of the lowest forms that a learned potential proposed, at 25 °C. Each species' form was chosen by ωB97M-V, allowing for outer waters, and so needn't be its lowest without them, or in another method. We found too few measured constants of this sort to check it. As a rough guide, this is the check of our binding constants. Against 553 binding constants that were measured, or follow from measured constants, ωB97M-V's values with no outer waters were 9.3 powers of ten off on average (185% of their mean size), with a mean error of +9.3."], "members": [{"member": "Mo", "note": "[MoO₂(H₂PO₄)(OH)(H₂O)₂] + H₃PO₄ ⇌ [MoO₂(H₂PO₄)₂(H₂O)₂] + H₂O.", "ωB97M-V": 1.6, "PBE0-D3(BJ)": 1.9, "r²SCAN-D4": 1.3, "LC-ωPBE-D3(BJ)": 2.4}, {"member": "W", "note": "[WO₂(H₂PO₄)(OH)(H₂O)₂] + H₃PO₄ ⇌ [WO(H₂PO₄)₂(OH)₂(H₂O)] + H₂O.", "ωB97M-V": 2.4, "PBE0-D3(BJ)": 4.1, "r²SCAN-D4": 3.9, "LC-ωPBE-D3(BJ)": 3.9}], "agreement": {"margin": 0.5, "all methods": {"on_each_member's_sign": {"agree": 2, "disagree": 0}, "on_each_pair's_order": {"agree": 1, "disagree": 0}}, "PBE0-D3(BJ) against ωB97M-V": {"on_each_member's_sign": {"agree": 2, "disagree": 0}, "on_each_pair's_order": {"agree": 1, "disagree": 0}, "mean_difference": 1.0, "mean_absolute_difference_as_percent_of_the_mean_size": 50.0, "mean_absolute_difference_in_changes_between_members_as_percent_of_their_mean_size": 175.0}, "r²SCAN-D4 against ωB97M-V": {"on_each_member's_sign": {"agree": 2, "disagree": 0}, "on_each_pair's_order": {"agree": 1, "disagree": 0}, "mean_difference": 0.6, "mean_absolute_difference_as_percent_of_the_mean_size": 45.0, "mean_absolute_difference_in_changes_between_members_as_percent_of_their_mean_size": 225.0}, "LC-ωPBE-D3(BJ) against ωB97M-V": {"on_each_member's_sign": {"agree": 2, "disagree": 0}, "on_each_pair's_order": {"agree": 1, "disagree": 0}, "mean_difference": 1.15, "mean_absolute_difference_as_percent_of_the_mean_size": 57.5, "mean_absolute_difference_in_changes_between_members_as_percent_of_their_mean_size": 87.5}}}, {"quantity": "the product's shortest bond from the centre to that ligand, in Å", "methods_and_checks": ["B3LYP-D4 in C-PCM water, with no outer waters. Each species' form was chosen by ωB97M-V, allowing for outer waters, and so needn't be its lowest without them, or in another method."], "members": [{"member": "Mo", "note": "In [MoO₂(H₂PO₄)₂(H₂O)₂].", "B3LYP-D4": 1.963}, {"member": "W", "note": "In [WO(H₂PO₄)₂(OH)₂(H₂O)].", "B3LYP-D4": 1.977}]}]}